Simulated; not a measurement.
{"formula": "C12H11Br2HgN3O2", "space_group": "P-1", "property": "spin–orbit splittings at the band edges", "method": {"name": "r²SCAN with spin–orbit coupling", "program": "dft", "known_error": "In our tests on 11 semiconductors with no atom heavier than tellurium, r²SCAN's split-off energies were typically 5% under the measured ones (in Carrier and Wei, arXiv:cond-mat/0403409), while its gaps are usually too narrow, and its spin splittings have had only one test against measurement (Sakano et al., arXiv:1205.3005)."}, "notes": ["The bands, and so the gap, were made self-consistent with spin–orbit coupling, with no atom moved.", "The crystal has an inversion, which with time reversal keeps every level twofold, so no band's spins are split.", "Coordinates of k are in the reciprocal axes of the conventional cell."], "caution": "The crystal's structure or ground state is in some doubt; see the notes after the results.", "structure": {"cell": {"a": 7.807, "b": 8.124, "c": 12.976, "alpha": 97.08, "beta": 96.88, "gamma": 117.06}, "sites": [["Hg", "2i", 0.2426, 0.4981, 0.4841], ["C", "2i", 0.0069, 0.0791, 0.3275], ["C", "2i", 0.0257, 0.0682, 0.7528], ["C", "2i", 0.1118, 0.4971, 0.8769], ["C", "2i", 0.1724, 0.1419, 0.1582], ["C", "2i", 0.2016, 0.2909, 0.2362], ["C", "2i", 0.2781, 0.8224, 0.8675], ["C", "2i", 0.2744, 0.1841, 0.0665], ["C", "2i", 0.3342, 0.0094, 0.9168], ["C", "2i", 0.3457, 0.788, 0.7773], ["C", "2i", 0.4609, 0.16, 0.8758], ["C", "2i", 0.4707, 0.9395, 0.7362], ["C", "2i", 0.4711, 0.8767, 0.2143], ["O", "2i", 0.1568, 0.6875, 0.9151], ["O", "2i", 0.3636, 0.3459, 0.0526], ["N", "2i", 0.0604, 0.9625, 0.1642], ["N", "2i", 0.1218, 0.2578, 0.3216], ["N", "2i", 0.2564, 0.0269, 0.006], ["H", "2i", 0.0176, 0.4136, 0.9264], ["H", "2i", 0.0592, 0.9468, 0.6034], ["H", "2i", 0.0333, 0.449, 0.7943], ["H", "2i", 0.1214, 0.2127, 0.7479], ["H", "2i", 0.1766, 0.9052, 0.0304], ["H", "2i", 0.2462, 0.4843, 0.8853], ["H", "2i", 0.294, 0.4355, 0.2301], ["H", "2i", 0.3034, 0.6446, 0.7398], ["H", "2i", 0.3709, 0.7603, 0.2459], ["H", "2i", 0.4766, 0.0866, 0.3345], ["H", "2i", 0.5046, 0.3031, 0.9142], ["Br", "2i", 0.1595, 0.7485, 0.4434], ["Br", "2i", 0.3706, 0.3274, 0.5936]], "relaxed_in": "r²SCAN+rVV10", "starting_structure": "a measured one from the Crystallography Open Database"}, "values": {"r²SCAN_gap_without_the_coupling_eV": 1.96, "r²SCAN_gap_with_the_coupling_eV": 1.96, "valence_top_at": "near k = (0.33, 0.08, 0.17)", "conduction_bottom_at": "zone-boundary point k = (0, 0.5, −0.5)", "valence_spin_splitting_meV": 0, "valence_spin_splitting_coefficient_α_eV_Å": 0, "conduction_spin_splitting_meV": 0, "conduction_spin_splitting_coefficient_α_eV_Å": 0}, "ground_state": {"method": "r²SCAN+rVV10", "program": "dft", "energy_above_hull_meV_per_atom": 263, "magnetic_order": "none"}, "notes_on_the_results": {"notes": ["Without the coupling, neither edge is a threefold level that lies clear of the other bands, so no split-off energy is given.", "The remaining notes are on the crystal's structure and ground state.", "Its volume ends 7% smaller than in the measured structure from which it began. The calculation leaves out thermal and zero-point expansion.", "In our tests on crystals of molecules, so narrow a gap in r²SCAN+rVV10 was typically 25 to 40% narrower than HSE06's, which may itself be too narrow."]}, "run_times": {"this_property": ["r²SCAN single point, 2 runs (62 atoms): 14 s (18 k-points) and 55 s (75 k-points) on 16 vCPUs (Intel Xeon).", "r²SCAN single point with band energies, 3 runs (62 atoms, 18 k-points): from 25 s (bands at 38 k-points) to 33 s (bands at 96 k-points) on 16 vCPUs, summing to 83 s.", "r²SCAN+SOC single point with band energies (62 atoms, 18 k-points, with a search for the band edges over many further k-points): 40 s on 16 vCPUs (Intel Xeon).", "Together these used 51 vCPU-minutes."]}}